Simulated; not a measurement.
{"fragment": "P(CH3)3", "formula": "PC3H9", "face": "Cu(111)", "about": "Part of a network of reactions for the thermal atomic layer deposition of Cu on itself. The slab was cut from the crystal at rev-vdW-DF2's lattice (a = 3.608 Å), and is 6.2 Å thick, with its lowest 50% of atoms held. In rev-vdW-DF2's tests of this slab with Cl, CO and an adatom, a finer k-mesh than the energies' moved an energy of adsorption by up to 0.02 eV (1.4%), a wider cell (where the site was the same) by 0.03 eV (2.2%), and more held layers by 0.04 eV (3.0%), where the percentages are of those energies' mean size.", "method": "Plane-wave PAW DFT. rev-vdW-DF2 made the structures and vibrations, from starts that learned potentials proposed, and r²SCAN+rVV10, optB88-vdW and RPBE are single points on those structures. optB88-vdW is close kin to rev-vdW-DF2, so their agreement shows little, and RPBE has no dispersion, so it binds large fragments too weakly. A star marks what is adsorbed. Each fragment is alone in its cell on a clean face, where a film that grows is crowded and rough. Energies are electronic, with no zero-point energy unless they say so. The slab is Cu64, with its lowest 32 atoms held, in a cell of 0.90 nm² by 22.5 Å, with a dipole correction. Its k-mesh is 2×2 shifted for structures and 4×4 shifted for energies, which are extrapolated from a Gaussian smearing of 0.2 eV. Each energy had a search for lower electronic states. rev-vdW-DF2's also tested for a magnet, and the other methods have spin only where it found one. Free molecules and solids were relaxed in rev-vdW-DF2 too, in cells and meshes of their own, and each method has one cutoff for them and the slab. Atoms count as bonded within 1.22 times the sum of their covalent radii plus 0.1 Å, and hollows of different stacking aren't told apart. Wavenumbers are with the slab held still, so by the reduced mass the stretch of a bond to one of its atoms is too low, by up to about half where that atom is much the lighter.", "search": "The learned potential PET-MAD relaxed 112 starts, which were made by docking it at random sites. It then tried 64 changes to the lowest. Another learned potential relaxed 144 more starts. DFT relaxed 4 of the proposed structures.", "known_errors": ["Against 9 binding energies of H, O and small molecules on Ru, Rh and Ir, derived from measurements, the mean absolute error was 0.33 eV (29% of the mean size) in rev-vdW-DF2, 0.49 (43%) in r²SCAN+rVV10, 0.33 (29%) in optB88-vdW and 0.29 (25%) in RPBE. In rev-vdW-DF2, all of them were too strong. RPBE's error is mostly that of NH₃ and two alkanes, which it binds too weakly or not at all. In rev-vdW-DF2, 7 differences between them of over 0.2 eV (0.61 on average) were 25% off, and 100% had the right sign. So rev-vdW-DF2 missed our pass mark (0.2 eV and 25%, with differences under 50% off and 85% right in sign). Trends between faces are barely tested. No measured case had a halogen, a precursor or a large ligand, or was on Mo or a compound.", "A random 75 early fragments were searched again, about three times as hard and from another seed. In rev-vdW-DF2 that found a state over 0.1 eV lower (3% of a mean formation energy) in 6 of them, by at most 0.8 eV. The larger ones among them had had about 50 to 65 starts on PET-MAD, where later ones have 112."], "adsorption_energy_eV": {"reaction": "P(CH3)3(g) → P(CH3)3*", "rev-vdW-DF2": -1.46, "r²SCAN+rVV10": -1.77, "optB88-vdW": -1.51, "RPBE": -0.48, "range": "1.29 eV, 99% of their mean size (0.31 eV without RPBE)", "signs": "agree"}, "formation_energy_eV": {"reaction": "3 CH4(g) + PH3(g) → P(CH3)3* + 3 H2(g)", "rev-vdW-DF2": -0.12, "r²SCAN+rVV10": -0.27, "optB88-vdW": -0.17, "RPBE": 1.24, "range": "1.51 eV, 336% of their mean size (0.15 eV without RPBE)", "signs": "differ, but only by RPBE's"}, "desorption": {"about": "Whole, by detailed balance with an ideal gas, assuming that every collision sticks with no barrier, on 15 sites a nm². It may react sooner. The adsorbate's atoms vibrate harmonically on a rigid slab, with imaginary modes and those under 50 cm⁻¹ raised to that, which understates the entropy of what is loosely bound.", "°C": [200, 300, 400], "rev-vdW-DF2_zero_point_change_on_adsorbing_eV": 0.04, "free_energy_of_adsorption_at_10_Pa_eV": {"rev-vdW-DF2": [-0.21, 0.03, 0.28], "r²SCAN+rVV10": [-0.52, -0.27, -0.03], "optB88-vdW": [-0.26, -0.01, 0.23], "RPBE": [0.77, 1.01, 1.26]}, "log10_rate_constant_per_s": {"rev-vdW-DF2": [1.7, 4.2, 6.0], "r²SCAN+rVV10": [-1.5, 1.5, 3.7], "optB88-vdW": [1.2, 3.8, 5.6], "RPBE": [12.2, 12.8, 13.3], "range": [13.7, 11.3, 9.6], "range_without_RPBE": [3.2, 2.7, 2.3]}}, "in_rev-vdW-DF2": {"bonded": "P to 1 Cu", "bonds_to_the_slab_Å": {"P5–Cu(s)": [2.26]}, "own_bonds_Å": {"C1–P5": 1.83, "P5–C6": 1.83, "P5–C10": 1.83}, "bader_charge_e": 0.21, "bader_charges_e": {"C1": -0.53, "P5": 1.55, "C6": -0.53, "C10": -0.53}, "work_function_eV": {"clean": 5.02, "with_it": 3.71}, "d_band_centre_of_the_bonded_atoms_when_clean_eV": -2.44, "largest_move_of_a_slab_atom_Å": 0.15, "wavenumbers_cm-1": "34 44 48 144 147 153 205 223 226 250 252 318 644 705 706 770 825 826 931 932 934 1263 1264 1286 1387 1394 1395 1403 1404 1415 2925 2926 2927 3011 3011 3012 3020 3020 3021", "structure_Å": "C1 0.00 0.00 3.22; H2 -0.08 1.05 2.90; H3 -0.91 -0.52 2.90; H4 0.10 -0.05 4.31; P5 1.46 -0.77 2.41; C6 2.85 0.10 3.22; H7 2.86 1.15 2.90; H8 3.80 -0.36 2.91; H9 2.75 0.05 4.32; C10 1.51 -2.42 3.22; H11 1.50 -2.31 4.32; H12 2.42 -2.95 2.91; H13 0.64 -3.01 2.90; Cu(s) 1.46 -0.78 0.15"}, "run_times": ["a search for a fragment's poses with the learned potential PET-MAD (77 atoms): 855 s on 16 vCPUs (Intel Xeon).", "relaxations with a learned potential, and not DFT (77 atoms): 19 s on one shared H100.", "rev-vdW-DF2 relaxation of a slab, 5 runs (64 to 77 atoms): 33 to 312 s each on 16 vCPUs (AMD EPYC, Intel Xeon).", "rev-vdW-DF2 single point on a slab, with a search for lower electronic states, 3 runs (64 to 77 atoms): 61 to 339 s each on 16 vCPUs (AMD EPYC, Intel Xeon).", "r²SCAN+rVV10 single point on a slab, with a search for lower electronic states, 2 runs (64 to 77 atoms): 156 to 371 s each on 16 vCPUs (AMD EPYC, Intel Xeon).", "optB88-vdW single point on a slab, with a search for lower electronic states, 2 runs (64 to 77 atoms): 51 to 70 s each on 16 vCPUs (AMD EPYC).", "RPBE single point on a slab, with a search for lower electronic states, 2 runs (64 to 77 atoms): 42 to 69 s each on 16 vCPUs (AMD EPYC, Intel Xeon).", "rev-vdW-DF2 force constants of an adsorbate by finite differences in the DFT code, 3 runs (77 atoms): 271 to 900 s each on 16 vCPUs (AMD EPYC, Intel Xeon)."]}